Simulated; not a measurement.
{"formula": "KCoBr4", "space_group": "Fddd", "property": "orbital make-up of the electronic states", "method": {"name": "r²SCAN+U+rVV10 (U = 2.3 eV on Co), with Löwdin's projections of the states", "program": "our DFT code", "known_error": "In our tests on eleven compounds of Cr to Ni, VASP's U, which acts on other orbitals than our DFT code's, gave the d states 1 to 9 points more of the valence edge, in one made the lowest empty state another band's, and moved the d states' centre up by up to 0.4 eV and the anion's p down by up to 0.6 in the five where those were compared, while another choice of orbitals often changes a share by 10 to 60% of itself."}, "notes": ["Our DFT code projects the states on free atoms' orbitals, made orthogonal by Löwdin's method, and our own script averages over energy, so counts and shares are approximate.", "A shell's centre is the mean energy of the middle 80% of its filled states, over all its element's atoms, and its marks are the means around their 10% and 90% points. Its count includes its share of the bonds, so a formally empty shell has one too.", "Energies are from the valence-band top, and states are counted down to −12 eV, or −17 for K 3p and Br 4p. A shell may have gaps between its marks, so its centre is a mean and needn't be a level. Weight in a distant band can pull a mark far out, and the centre too.", "The U lowers the filled states of the shell that it acts on and raises the empty ones, so these figures depend on its size.", "The shares of the highest filled and the lowest empty state are means over any states that are degenerate with them. Those within 0.3 eV can differ, since a flatter band nearby can outweigh that state.", "The rest of the states lies in shells that aren't named, such as most elements' outer s, or in no orbital, as between the atoms. Most metals' empty p shells aren't projected on, so their neighbours' counts and shares take in part of that weight.", "These states are calculated without spin–orbit coupling, which would split Br 4p.", "The remaining notes are on the crystal's structure and ground state.", "In our tests on five chlorides and bromides, the gap in r²SCAN with a U was up to 1.5 eV too narrow.", "r²SCAN+U+rVV10 can choose the wrong magnetic order, or give one to a crystal that really has none.", "With a U, an order of the d orbitals can distort a crystal far more than it really does."], "caution": "The crystal's structure or ground state is in some doubt; see the notes after the results.", "structure": {"origin_choice": 2, "cell": {"a": 8.169, "b": 13.004, "c": 15.822}, "sites": [["K", "8a", 0.125, 0.125, 0.125], ["Co", "8b", 0.125, 0.125, 0.625], ["Br", "32h", 0.0389, 0.2672, 0.9556]], "relaxed_in": "r²SCAN+U+rVV10 (U = 2.3 eV on Co)", "starting_structure": "a calculated one from the Alexandria database"}, "values": {"filled_shells": {"K 3p": {"electrons_per_atom": 6.0, "centre_eV": -11.89, "lower_mark_eV": -11.9, "upper_mark_eV": -11.8}, "Co 3d": {"electrons_per_atom": 7.1, "centre_eV": -4.2, "lower_mark_eV": -5.6, "upper_mark_eV": -1.0}, "Br 4p": {"electrons_per_atom": 5.5, "centre_eV": -1.24, "lower_mark_eV": -3.0, "upper_mark_eV": -0.2}}, "shares_within_0.3_eV_of_the_valence_band_top_percent": {"Br 4p": 91, "Co 3d": 8, "the rest": 1}, "shares_within_0.3_eV_of_the_conduction_band_bottom_percent": {"Co 3d": 65, "Br 4p": 33, "the rest": 2}, "shares_of_the_highest_filled_state_percent": {"Br 4p": 97, "Co 3d": 2}, "shares_of_the_lowest_empty_state_percent": {"Co 3d": 55, "Br 4p": 43, "the rest": 2}}, "ground_state": {"method": "r²SCAN+U+rVV10", "program": "our DFT code", "energy_above_hull_meV_per_atom": 154, "magnetic_order": "antiferromagnetic"}, "notes_on_the_results": {"notes": ["The highest energy at which K 3p holds most of the states is −11.79 eV, and the next band begins 6.10 eV above that.", "The remaining notes are on the crystal's structure and ground state.", "The crystal's relaxation began in space group I4_1/amd with 12 atoms in the primitive cell, and didn't keep that symmetry.", "The electrons with a U may settle in several states, and this is the lowest that a search found in this cell."]}, "run_times": {"this_property": ["Our DFT code, r²SCAN+U+rVV10 single point with density of states (12 atoms, 4×4×4 k-mesh, 9×9×9 k-mesh for the density of states, spin-polarised): 85 s on 16 vCPUs (AMD EPYC)."]}}